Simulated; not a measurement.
{"formula": "LiMnO(PO4)", "space_group": "P-1", "property": "electric field gradients and quadrupole couplings", "method": {"name": "r²SCAN+U (U = 1.7 eV on Mn)", "program": "dft", "known_error": "In our tests on 74 crystals, none a known magnet or with a U, 83 quadrupole couplings lay typically 10% from the measured ones, but small ones can be far off, and in four salts with nearly degenerate d orbitals Fe's Mössbauer splittings were mostly 1.6 to 3 times too large."}, "notes": ["The gradients are for atoms at rest. Vzz is the tensor's principal value of largest size. A coupling is the size of eQVzz/h, for the isotope's tabulated quadrupole moment Q (Stone, IAEA, INDC(NDS)-0833, 2021). A site's number counts its element's sites in the structure's order.", "The gradients are those of the magnetic state, whose order, uneven filling of the orbitals or slight distortion can give a site a gradient or an asymmetry that the structure's symmetry forbids. Where it makes a site's atoms differ, the largest is given. An NQR line leaves out the hyperfine field of that order, which would split it.", "The remaining notes are on the crystal's structure and ground state.", "In our tests on oxides, the gap in r²SCAN with a U missed measured ones by 0.5 eV on average, and was about as often too wide as too narrow.", "r²SCAN+U can choose the wrong magnetic order, or give one to a crystal that really has none."], "caution": "Some of these results are doubtful; see the notes after them.", "structure": {"cell": {"a": 5.089, "b": 5.196, "c": 6.82, "alpha": 106.54, "beta": 106.98, "gamma": 99.7}, "sites": [["Li", "2i", 0.2751, 0.6523, 0.2514], ["Mn", "1a", 0, 0, 0], ["Mn", "1b", 0, 0, 0.5], ["P", "2i", 0.3217, 0.649, 0.757], ["O", "2i", 0.1016, 0.9466, 0.2601], ["O", "2i", 0.1054, 0.666, 0.8764], ["O", "2i", 0.2583, 0.7874, 0.5831], ["O", "2i", 0.3094, 0.3412, 0.648], ["O", "2i", 0.3739, 0.2281, 0.0744]], "relaxed_in": "r²SCAN+U (U = 1.7 eV on Mn)", "starting_structure": "a calculated one from the Materials Project"}, "values": {"sites": {"Li": {"Vzz_1e21_V_per_m2": 0.158, "asymmetry": 0.98, "isotope": "7Li", "quadrupole_coupling_size_MHz": 0.153, "highest_NQR_line_MHz": 0.088}, "Mn1": {"Vzz_1e21_V_per_m2": -12.2, "asymmetry": 0.18, "Vzz_axis": "towards a neighbouring O", "isotope": "55Mn", "quadrupole_coupling_size_MHz": 97.5, "highest_NQR_line_MHz": 29.1}, "Mn2": {"Vzz_1e21_V_per_m2": -11.7, "asymmetry": 0.14, "Vzz_axis": "towards a neighbouring O", "isotope": "55Mn", "quadrupole_coupling_size_MHz": 93.4, "highest_NQR_line_MHz": 27.9}, "P": {"Vzz_1e21_V_per_m2": -0.68, "asymmetry": 1.0}, "O1": {"Vzz_1e21_V_per_m2": 9.21, "asymmetry": 0.42, "isotope": "17O", "quadrupole_coupling_size_MHz": 5.7, "highest_NQR_line_MHz": 1.66}, "O2": {"Vzz_1e21_V_per_m2": 9.66, "asymmetry": 0.62, "isotope": "17O", "quadrupole_coupling_size_MHz": 5.98, "highest_NQR_line_MHz": 1.68}, "O3": {"Vzz_1e21_V_per_m2": 10.6, "asymmetry": 0.41, "isotope": "17O", "quadrupole_coupling_size_MHz": 6.56, "highest_NQR_line_MHz": 1.91}, "O4": {"Vzz_1e21_V_per_m2": 10.4, "asymmetry": 0.65, "isotope": "17O", "quadrupole_coupling_size_MHz": 6.43, "highest_NQR_line_MHz": 1.8}, "O5": {"Vzz_1e21_V_per_m2": 11.2, "asymmetry": 0.09, "isotope": "17O", "quadrupole_coupling_size_MHz": 6.96, "highest_NQR_line_MHz": 2.08}}}, "ground_state": {"method": "r²SCAN+U", "program": "dft", "energy_above_hull_meV_per_atom": 18, "magnetic_order": "antiferromagnetic"}, "notes_on_the_results": {"notes": ["By Löwdin's projections, Mn1's d orbitals hold 4.93 electrons, and dxy + dx²−y² − (dxz + dyz)/2 − dz² is −0.22, with z along the axis of Vzz; Mn2's d orbitals hold 4.92 electrons, and dxy + dx²−y² − (dxz + dyz)/2 − dz² is −0.21, with z along the axis of Vzz. These counts move charge from anions to cations, so they compare only between sites with like neighbours, and to about 0.03 electron. A positive imbalance makes Vzz more positive, but uneven p orbitals, which aren't counted, often outweigh it.", "Where the asymmetry is near 1, Vzz's sign and axis say little."]}, "run_times": {"this_property": ["r²SCAN+U single point with electric field gradients (32 atoms, 140 k-points, spin-polarised): 54 s on 16 vCPUs (AMD EPYC).", "r²SCAN+U single point (32 atoms, 140 k-points, spin-polarised): 77 s on 16 vCPUs (AMD EPYC).", "Together these used 35 vCPU-minutes."]}}